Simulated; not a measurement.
{"material": "amorphous Al₄₅Si₃₀Y₂₅ oxide", "nominal_atomic_percent": {"Al": 16.98, "O": 62.26, "Si": 11.32, "Y": 9.43}, "how_its_cells_were_made": "The learned potential PET-MAD-S 1.6 cooled 6 melts of about 98 atoms (starting temperature 3700 to 4200 K) at 82 to 93 K/ps, with its pressure corrected to DFT's, to 45% of their starting temperature, and then to 300 K in a few ps. VASP, in r²SCAN+rVV10 without spin, then relaxed each glass's atoms and volume at 0 K. Springs kept the hot anions from pairing. So fast a quench leaves more disorder than a real glass has, and the composition may really crystallise or unmix.", "cell": "Number 5 of 6. One cell's values scatter about the glass's.", "atoms_in_the_cell": {"Al": 17, "O": 61, "Si": 11, "Y": 9}, "structure": {"method": "A learned potential's quench, last relaxed in r²SCAN+rVV10 by our DFT code.", "cubic_cell_side_angstrom": 10.662, "positions_angstrom": {"Al": [[3.51, 2.32, 5.9], [5.22, 4.11, 7.99], [4.47, 7.24, 8.15], [6.92, 1.7, 8.82], [5.77, 9.6, 7.79], [8.34, 9.49, 6.18], [0.25, 0.41, 7.6], [10.08, 8.06, 0.23], [7.24, 9.7, 0.34], [5.89, 1.1, 5.62], [4.83, 7.9, 0.64], [2.65, 4.51, 1.58], [3.14, 9.77, 6.42], [4.48, 0.12, 10.04], [9.78, 3.15, 8.0], [9.32, 1.14, 10.09], [7.89, 7.58, 8.71]], "O": [[10.15, 4.11, 9.36], [2.72, 0.01, 9.73], [7.5, 5.73, 4.07], [1.76, 4.79, 8.1], [7.46, 9.77, 2.08], [4.1, 0.54, 5.83], [2.06, 5.2, 5.49], [9.82, 7.25, 4.15], [0.61, 9.59, 3.86], [8.47, 7.97, 7.08], [3.53, 8.71, 5.03], [0.96, 10.66, 1.14], [9.92, 8.26, 1.92], [2.14, 4.5, 10.61], [1.93, 2.64, 5.15], [3.87, 7.7, 9.89], [0.53, 2.04, 2.97], [3.57, 0.99, 2.64], [2.13, 2.24, 0.87], [0.05, 0.11, 9.38], [5.64, 0.43, 8.73], [4.06, 6.42, 3.93], [1.02, 8.58, 10.28], [6.38, 0.52, 4.0], [6.25, 8.15, 8.65], [5.88, 8.24, 4.12], [8.74, 4.8, 0.88], [1.58, 10.49, 6.65], [6.69, 10.16, 6.43], [10.09, 2.05, 0.67], [6.23, 4.49, 6.57], [0.17, 6.42, 6.9], [7.55, 3.14, 4.68], [8.13, 5.93, 9.32], [0.53, 2.15, 7.72], [3.85, 8.43, 2.11], [10.35, 4.17, 4.59], [6.27, 3.29, 9.22], [6.79, 3.71, 2.09], [5.45, 9.59, 0.32], [8.89, 1.12, 3.38], [4.11, 3.57, 1.93], [5.11, 6.98, 6.43], [1.57, 7.34, 3.04], [2.67, 7.01, 7.56], [7.69, 0.59, 10.35], [4.8, 5.55, 8.86], [3.28, 6.15, 1.43], [6.84, 1.98, 6.91], [8.77, 3.94, 6.85], [4.54, 1.64, 0.2], [10.48, 6.45, 10.4], [1.76, 4.44, 3.03], [4.12, 9.15, 7.69], [3.85, 2.97, 7.55], [9.58, 0.04, 6.54], [8.5, 8.59, 10.19], [8.72, 1.93, 8.67], [8.35, 9.42, 4.42], [4.97, 2.63, 4.99], [6.24, 6.95, 1.15]], "Si": [[1.67, 5.89, 6.92], [1.32, 4.08, 4.53], [3.7, 2.06, 1.49], [3.11, 7.09, 2.72], [9.41, 5.27, 10.16], [4.72, 7.53, 5.01], [0.18, 8.16, 3.3], [1.33, 10.14, 10.31], [0.75, 1.58, 1.5], [7.81, 10.61, 3.44], [7.36, 3.39, 6.24]], "Y": [[9.16, 5.96, 5.71], [0.21, 0.77, 4.67], [4.55, 10.02, 3.48], [2.1, 6.45, 9.75], [5.74, 4.32, 3.83], [7.72, 7.52, 3.0], [6.5, 4.84, 0.26], [8.85, 3.4, 2.86], [2.18, 3.02, 9.08]]}}, "density": {"method": "The volume that VASP's r²SCAN+rVV10 gave after the learned potential's quench.", "known_error": "It was 4% from the measured density (root mean square) in 45 oxide glasses and dense films.", "g_per_cm3": 3.48}, "thermal_conductivity": {"method": "Calculated by the harmonic theory of Allen and Feldman, in r²SCAN+rVV10 without spin, by our plane-wave PAW DFT code. That relaxed the cell's atoms again at its volume, to 0.003 eV/Å, and found its force constants by perturbation theory, at 500 eV and Γ. They were interpolated to 4×4×4 wavevectors, with the long-ranged forces of the Born charges. A mode's diffusivity sums its couplings to the others by the heat flux, and we gave that sum's delta function a Gaussian's standard deviation of 1.4 meV, which is four spacings of the lower half of the modes. The modes have Bose–Einstein statistics, and the structure is frozen at every temperature. Anharmonicity, the long free paths of sound waves, any electrons' heat and a film's interfaces are left out.", "known_error": "It usually reads low, and it failed its check on films. For about 55 bulk oxide glasses at room temperature, it gave a median 0.8 of the measured value, and 0.65 to 1.1 for eight in ten. About a quarter of those were measured as diffusivities, which we multiplied by our own heat capacities. For 19 oxide and nitride films the median was 0.8 too, but that range was 0.5 to 1.6, and it predicted the changes between one laboratory's films no better than assuming none. In–Zn and In–Ga–Zn oxides read 0.45 to 0.75, and no oxide of Hf or Zr could be checked. Other temperatures are nearly unchecked, and the cold values can be much lower still, as Si₃N₄'s was at 100 K.", "cautions": ["Some of these results are doubtful; see the notes after them."], "at_300_k_w_per_m_k": 1.01, "along_x_y_and_z_at_300_k_w_per_m_k": [1.07, 0.966, 1.01], "by_temperature_w_per_m_k": {"100 K": 0.495, "150 K": 0.697, "200 K": 0.839, "250 K": 0.941, "300 K": 1.01, "400 K": 1.11, "500 K": 1.17, "600 K": 1.2}, "notes_on_the_results": {"cautions": ["In this cell, some interpolated modes away from Γ are imaginary, and are left out.", "In this cell, halving or doubling the Gaussian changes the value at 100 K by 16%."]}}, "dielectric_response": {"method": "Perturbation theory in r²SCAN+rVV10 by our DFT code, on a shifted 2×2×2 mesh, with the ions' part from the harmonic modes at Γ. One soft mode can dominate that part in a cell.", "known_error": "These weren't themselves checked against measurements. In 356 oxide cells both constants were a median 2% above those of a method in VASP, whose static constant erred by about 25% against measured oxides. That one was 1.6 to 1.8 times too high for five of nine films with much La or Zr, and only 0.4 to 0.6 of the four highest measured constants, those of Nb₂O₅, SrTa₂O₆, LaLuO₃ and a bismuth borate.", "electronic_dielectric_constant": 2.92, "static_dielectric_constant": 9.88, "mean_born_charges_e": {"Al": 2.75, "O": -1.88, "Si": 3.19, "Y": 3.62}}, "run_times": ["r²SCAN+rVV10 relaxation, perturbation theory with a field and Allen–Feldman sums in our DFT code (98 atoms): 419 s on 16 vCPUs (AMD EPYC)."]}